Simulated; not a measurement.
{"step": "Zr(CH3NCH2)(N(CH3)2)3* → Zr(N(CH3)2)3* + CH3NCH2*", "face": "ZrSi₂(021)", "about": "Part of a network of reactions for the thermal atomic layer deposition of ZrSi2 on itself. The slab was cut from the crystal at rev-vdW-DF2's lattice (a = 3.698, b = 14.789, c = 3.674 Å), and is 8.9 Å thick, with its lowest 56% of atoms held and Si outermost. In rev-vdW-DF2 it had the lowest surface energy, by only 2.8%, of 36 endings of 9 low-index faces that aren't polar, each in its smallest cell, at chemical potentials midway between those of the film's equilibria with its two neighbouring solids. In rev-vdW-DF2's tests of this slab with Cl, CO and an adatom, a finer k-mesh than the energies' moved an energy of adsorption by up to 0.02 eV (1.3%), a wider cell (where the site was the same) by 0.03 eV (2.3%), and more held layers by 0.10 eV (7.1%), where the percentages are of those energies' mean size. By rev-vdW-DF2's static energies this ending would take up more Si even at the film's Si-poor limit, so a lone fragment here binds to a face that would probably be partly covered.", "method": "Plane-wave PAW DFT in our DFT code. rev-vdW-DF2 made the structures and vibrations, from starts that learned potentials proposed, and r²SCAN+rVV10, optB88-vdW and RPBE are single points on those structures. optB88-vdW is close kin to rev-vdW-DF2, so their agreement shows little, and RPBE has no dispersion, so it binds large fragments too weakly. A star marks what is adsorbed. Each fragment is alone in its cell on a clean face, where a film that grows is crowded and rough. Energies are electronic, with no zero-point energy unless they say so. The slab is Zr30Si60, with its lowest 50 atoms held, in a cell of 1.53 nm² by 27.5 Å, with a dipole correction. Its k-mesh is 2×2 shifted for structures and 2×2 shifted for energies, which are extrapolated from a Gaussian smearing of 0.2 eV. Each energy had a search for lower electronic states. rev-vdW-DF2's also tested for a magnet, and the other methods have spin only where it found one. Wavenumbers are with the slab held still, so by the reduced mass the stretch of a bond to one of its atoms is too low, by up to about half where that atom is much the lighter. Reactants and products are each at their lowest found, and apart, from runs that aren't among those timed here. Atoms count as bonded within 1.22 times the sum of their covalent radii plus 0.1 Å, and hollows of different stacking aren't told apart.", "search": "The learned potential PET-MAD began 18 scans and 40 guesses with the bonds half made, and refined the lowest, which it also tried at 24 other places. Another learned potential climbed from 32 copies of the lowest tops. DFT tried 3 of the lowest paths, and a lower one may exist. Moves between sites and conformers are taken to be faster than the step. One calculator jumped between all these structures, which is the likely cause of any warning on its trajectory's energy.", "known_errors": ["Against 15 barriers of small molecules on Ru, Rh, Ir and NiAl, derived from measurements (three are those of functionals that match molecular beams, one of them RPBE), the mean absolute error was 0.41 eV (46% of the mean size) in rev-vdW-DF2, 0.50 (55%) in r²SCAN+rVV10, 0.35 (39%) in optB88-vdW and 0.16 (18%) in RPBE. On average rev-vdW-DF2 put the 7 from the gas 0.56 eV (77%) too low, the 5 splittings on the surface 0.29 eV (31%) too low and the 3 recombinations 0.28 eV (22%) too high. In rev-vdW-DF2, 29 differences between them of over 0.2 eV (0.87 on average) were 58% off, and 86% had the right sign. So rev-vdW-DF2 missed our pass mark (0.2 eV and 25%, with differences under 50% off and 85% right in sign). RPBE met it. Trends between faces are barely tested. No measured case had a halogen, a precursor or a large ligand, or was on Mo or a silicide.", "In all 26 whole reactions that were checked against tabulated enthalpies (of metal halides, carbonyls and RuO₄), all four methods put the way from the gaseous precursor to the film too far uphill, by a mean 1.6 to 1.9 eV a molecule (47% to 57% of the mean size). Their spread doesn't show this error, and how it's shared among the steps is unknown.", "A random 162 steps were searched again on PET-MAD alone, about three times as hard and from another seed. In rev-vdW-DF2 its top was over 0.1 eV lower (about 14% of a typical barrier) in 24, and that much higher in 11. Only 10 of the lower ones were converged saddles that lead to the products, and those were at most 0.5 eV lower.", "As a test of the program alone, VASP made r²SCAN+rVV10 single points on the same structures for 1099 steps of smaller fragments without spin. Its barriers differed from our DFT code's by a mean 0.004 eV (0.6% of their mean size), and by at most 0.03."], "outcome": "The top is a saddle that was converged on DFT's forces, with a negative curvature along its mode. DFT relaxations from its two sides gave the structures before and after it. Those could stop at 0.05 eV/Å, so either may be a shelf and no true minimum.", "top_above_the_reactants_eV": {"rev-vdW-DF2": 1.29, "r²SCAN+rVV10": 1.44, "optB88-vdW": 1.23, "RPBE": 1.17, "range": "0.27 eV, 21% of their mean size (0.21 eV without RPBE)"}, "reaction_energy_eV": {"rev-vdW-DF2": 0.08, "r²SCAN+rVV10": 0.13, "optB88-vdW": 0.13, "RPBE": -0.07, "range": "0.20 eV, 195% of their mean size (0.05 eV without RPBE)", "signs": "differ, but only by RPBE's"}, "rates": {"about": "By transition-state theory, at kT/h over the highest in free energy of the top and the two sides, with no tunnelling, diffusion or count of equivalent paths. Where two fragments meet, a constant is per site, and is to be multiplied by both coverages. The adsorbate's atoms vibrate harmonically on a rigid slab, with imaginary modes and those under 50 cm⁻¹ raised to that, which understates the entropy of what is loosely bound.", "°C": [200, 300, 400], "forward": {"rev-vdW-DF2_zero_point_change_to_the_top_eV": -0.04, "rev-vdW-DF2_prefactor_over_the_top_at_300_°C_per_s": "3.4e+13", "log10_rate_constant_per_s": {"rev-vdW-DF2": [0.1, 2.5, 4.2], "r²SCAN+rVV10": [-1.4, 1.3, 3.1], "optB88-vdW": [0.9, 3.1, 4.7], "RPBE": [1.5, 3.6, 5.2], "range": [2.9, 2.3, 2.1], "range_without_RPBE": [2.3, 1.8, 1.6]}}, "backward": {"rev-vdW-DF2_zero_point_change_to_the_top_eV": -0.05, "rev-vdW-DF2_prefactor_over_the_top_at_300_°C_per_s": "1.2e+13", "log10_rate_constant_per_s": {"rev-vdW-DF2": [0.6, 2.8, 4.4], "r²SCAN+rVV10": [-0.4, 2.0, 3.7], "optB88-vdW": [1.9, 3.9, 5.3], "RPBE": [0.4, 2.7, 4.2], "range": [2.3, 1.9, 1.6], "range_without_RPBE": [2.3, 1.9, 1.6]}}}, "in_rev-vdW-DF2": {"apart": {"Zr(CH3NCH2)(N(CH3)2)3*": "Zr to 4 Si and 1 Zr; C to 1 Si; N to 1 Si (×2)", "Zr(N(CH3)2)3*": "Zr to 4 Si and 2 Zr; N to 1 Si (×2)", "CH3NCH2*": "C to 1 Si; N to 1 Si and 1 Zr"}, "along_the_path": {"before": {"eV_against_the_top_on_the_structures_mesh": -0.33, "parting_Zr1–N5_Å": 2.31, "bonded": "Zr to 2 Si and 2 Zr; C to 1 Si; N to 1 Zr (×2)"}, "top": {"eV_against_the_top_on_the_structures_mesh": 0.0, "parting_Zr1–N5_Å": 2.71, "bonded": "Zr to 2 Si and 2 Zr; C to 1 Si; N to 1 Si and 1 Zr; N to 1 Zr"}, "after": {"eV_against_the_top_on_the_structures_mesh": -0.35, "parting_Zr1–N5_Å": 3.71, "bonded": "Zr to 2 Si and 2 Zr; C to 1 Si; N to 1 Si and 1 Zr; N to 1 Zr"}}, "at_the_top": {"bonds_to_the_slab_Å": {"Zr1–Si(s)": [2.85, 2.9], "Zr1–Zr(s)": [3.47, 3.52], "C2–Si(s)": [1.94], "N5–Si(s)": [2.37], "N5–Zr(s)": [2.49], "N14–Zr(s)": [2.39]}, "own_bonds_Å": {"Zr1–N5": 2.71, "C2–N5": 1.49, "N5–C6": 1.49, "Zr1–N14": 2.25, "C10–N14": 1.48, "N14–C15": 1.48, "Zr1–N23": 2.09, "C19–N23": 1.46, "N23–C24": 1.46, "Zr1–N32": 2.08, "C28–N32": 1.45, "N32–C33": 1.46}, "bader_charge_e": -0.75, "bader_charges_e": {"Zr1": 2.12, "C2": -0.33, "N5": -1.15, "C6": 0.26, "C10": 0.29, "N14": -1.19, "C15": 0.29, "C19": 0.33, "N23": -1.15, "C24": 0.32, "C28": 0.34, "N32": -1.15, "C33": 0.32}, "work_function_eV": {"clean": 4.93, "with_it": 3.86}, "d_band_centre_of_the_bonded_atoms_when_clean_eV": 1.3, "largest_move_of_a_slab_atom_Å": 0.3, "wavenumbers_cm-1": "130i 41 52 54 74 88 89 96 109 119 152 157 166 167 182 198 202 211 225 231 250 251 260 275 285 290 302 310 319 323 349 358 365 400 483 513 519 612 703 841 884 921 928 991 999 1032 1039 1053 1058 1063 1068 1076 1092 1103 1106 1107 1109 1115 1127 1179 1198 1214 1222 1370 1372 1382 1383 1385 1395 1405 1406 1408 1410 1416 1419 1420 1428 1429 1433 1434 1439 1442 1447 1455 1460 2850 2854 2856 2858 2860 2863 2866 2882 2888 2889 2894 2895 2905 2918 2930 2932 2977 2988 3002 3008 3009 3011 3012", "structure_Å": "Zr1 0.00 0.00 2.03; C2 1.43 3.19 1.18; H3 2.28 3.77 1.57; H4 0.59 3.30 1.89; N5 1.81 1.76 1.04; C6 2.66 1.41 2.21; H7 3.08 0.40 2.11; H8 3.50 2.12 2.32; H9 2.08 1.46 3.16; C10 -1.21 -2.90 2.18; H11 -0.22 -3.23 1.83; H12 -1.21 -2.87 3.29; H13 -1.95 -3.65 1.87; N14 -1.57 -1.57 1.62; C15 -2.89 -1.24 2.19; H16 -3.63 -2.03 1.92; H17 -2.85 -1.18 3.29; H18 -3.27 -0.29 1.80; C19 -2.15 2.15 3.18; H20 -1.96 3.23 3.02; H21 -2.77 1.80 2.34; H22 -2.75 2.05 4.11; N23 -0.91 1.39 3.29; C24 -0.21 1.84 4.49; H25 -0.84 1.72 5.39; H26 0.07 2.91 4.42; H27 0.72 1.27 4.66; C28 2.36 -1.88 3.29; H29 2.19 -2.97 3.41; H30 2.86 -1.73 2.33; H31 3.05 -1.56 4.10; N32 1.11 -1.14 3.36; C33 0.48 -1.37 4.66; H34 -0.51 -0.89 4.72; H35 0.33 -2.46 4.84; H36 1.10 -0.98 5.49; Zr(s) 0.96 1.07 -1.19; Zr(s) -1.42 -1.50 -0.76; Si(s) -1.62 1.23 -0.03; Si(s) 1.32 -1.49 -0.01; Si(s) 0.87 3.81 -0.57; Si(s) 3.63 1.41 -0.43"}}, "notes": ["Whatever has over nine atoms other than H is in a wider cell than the rest. Each energy is taken against its own cell's clean slab."], "run_times": ["a search for a fragment's poses with the learned potential PET-MAD (126 atoms): 1,632 s on 16 vCPUs (Intel Xeon).", "a search for a step's saddles with the learned potential PET-MAD (126 atoms): 3,372 s on 16 vCPUs (Intel Xeon).", "rev-vdW-DF2 search for a saddle and its ends in our DFT code, with the learned potential PET-MAD choosing the steps (126 atoms): 947 s on 16 vCPUs (AMD EPYC).", "rev-vdW-DF2 relaxation of a slab in our DFT code (90 atoms): 52 s on 16 vCPUs (AMD EPYC).", "rev-vdW-DF2 single point on a slab in our DFT code, with a search for lower electronic states, 3 runs (90 to 126 atoms): 38 to 330 s each on 16 vCPUs (AMD EPYC, Intel Xeon).", "r²SCAN+rVV10 single point on a slab in our DFT code, with a search for lower electronic states, 2 runs (90 to 126 atoms): 129 to 151 s each on 16 vCPUs (AMD EPYC, Intel Xeon).", "optB88-vdW single point on a slab in our DFT code, with a search for lower electronic states, 2 runs (90 to 126 atoms): 42 to 53 s each on 16 vCPUs (AMD EPYC, Intel Xeon).", "RPBE single point on a slab in our DFT code, with a search for lower electronic states, 2 runs (90 to 126 atoms): 39 to 122 s each on 16 vCPUs (AMD EPYC, Intel Xeon).", "searches for saddles and their ends with a learned potential, and not DFT (126 atoms): 15 s on one shared H100.", "rev-vdW-DF2 force constants of an adsorbate by finite differences in our DFT code, 6 runs (126 atoms): 644 to 1,372 s each on 16 vCPUs (AMD EPYC, Intel Xeon)."]}